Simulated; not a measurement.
{"material": "amorphous Al₄₅Ge₃₉B₁₆ oxide", "family": "silicate glasses and oxynitrides", "design": {"base": "Al", "second": "B", "second_percent": 16, "third": "Ge", "third_percent": 39, "fourth": null, "fourth_percent": 0, "nitrogen": 0}, "nominal_atomic_percent": {"Al": 16.7, "B": 5.94, "Ge": 14.47, "O": 62.89}, "method": "One cell of this glass, which learned potentials quenched from the melt and DFT then relaxed. One cell's values scatter about the glass's. Springs kept the hot anions from pairing. So fast a quench leaves more disorder than a real glass has, and the composition may really crystallise or unmix. VASP then calculated the cells in r²SCAN+rVV10 at one k-point, without spin. A cell counts as relaxed if no force is over 0.15 eV/Å. A learned potential proposes how the ions follow a strain or a field, and directions in which it slides are pinned. That can leave one cell's modulus a fifth too high. The moduli are Voigt's averages, an upper bound. Neighbours are counted within 1.32 times the cation's usual distance to its three nearest anions, and their means are over the cations. The mean bond length averages each kind of bond's median. The formation energy is from the elements' crystals and molecules, whose runs had their own cutoff and k-meshes, with no correction. The electrons' responses are plain r²SCAN's. The spectrum is of independent electrons on a finer mesh, with the empty bands raised by HSE06's shift. Tauc's line is fitted where α is 30,000 to 200,000 per cm, and no gap is given where it ends well below the cells' lowest transitions. The index is at 633 nm, from ε∞ in a finite field, with that spectrum's dispersion.", "check_against_measurements": {"summary": "Against measurements on dense films and bulk glasses of oxides and oxynitrides, this method's mean error, and its root-mean-square error in a change, were: density 1% low and 5% (45 cases); Young's modulus 18% low and 21% (29 cases); index 1% high and 3% (34 cases); dielectric constant κ 3% low and 37% (76 cases); Tauc gap 13% low and 23% (31 cases, and 1 with no value). Over amorphous materials of all sorts, they were 1% high and 2% for 50 bond lengths, and 1% high and 13% for 53 coordination numbers. No formation energy or thermal conductivity was compared.", "properties": {"density": {"bar": "met", "least_change_taken_as_resolved": "12%"}, "Young's modulus": {"bar": "missed, with an error in a change of 21% (23% among films), against a bar of 11% and 64% for predicting no change", "least_change_taken_as_resolved": "26%"}, "refractive index": {"bar": "missed, with an error in a change of 4.1% among films, against a bar of 3.5% and 19% for predicting no change", "least_change_taken_as_resolved": "7%"}, "dielectric constant κ": {"bar": "missed, with an error in a change of 37% (45% among films), against a bar of 15% and 90% for predicting no change", "least_change_taken_as_resolved": "57%"}, "Tauc gap": {"bar": "missed, with an error in a change of 23%, against a bar of 9% and 39% for predicting no change", "least_change_taken_as_resolved": "26%"}, "mean bond length": {"bar": "missed, with an error in a change of 2.7% among films, against a bar of 2% and 22% for predicting no change", "least_change_taken_as_resolved": "4%"}, "mean coordination number": {"bar": "missed, with an error in a change of 13% (15% among films), against a bar of 10% and 69% for predicting no change", "least_change_taken_as_resolved": "17%"}}}, "atoms_in_the_cell": {"Al": 17, "B": 5, "Ge": 15, "O": 63}, "density_g_per_cm3": 3.51, "youngs_modulus_gpa": 77.977, "mean_coordination": 4.216, "mean_bond_length_angstrom": 1.749, "formation_energy_ev_per_atom": -2.418, "static_dielectric_constant": 7.535, "refractive_index": 1.671, "tauc_gap_ev": 4.9, "bulk_modulus_gpa": 63.011, "shear_modulus_gpa": 30.136, "electronic_dielectric_constant": 2.743, "hse06_gap_between_levels_at_gamma_ev": 4.948, "failures": [], "structure_from_the_learned_potential": {"cubic_cell_side_angstrom": 10.803, "positions_angstrom": {"Al": [[2.276, 5.02, 9.373], [2.433, 0.792, 1.257], [1.253, 7.145, 7.465], [2.056, 1.656, 6.311], [9.513, 3.159, 6.566], [2.329, 10.193, 3.682], [2.258, 1.937, 9.324], [3.88, 8.648, 8.155], [5.056, 3.643, 9.529], [5.177, 8.775, 3.531], [6.842, 6.345, 10.792], [2.005, 7.682, 0.386], [9.433, 3.951, 1.028], [4.465, 10.568, 5.785], [5.247, 0.599, 2.867], [3.664, 7.576, 5.306], [1.778, 10.229, 8.9]], "B": [[6.035, 3.305, 3.701], [4.057, 3.214, 1.403], [9.347, 5.79, 4.75], [9.07, 6.174, 1.829], [9.292, 0.879, 5.276]], "Ge": [[5.214, 8.391, 0.486], [9.784, 8.457, 0.519], [9.807, 9.695, 7.45], [0.719, 3.95, 4.888], [0.438, 8.062, 5.003], [7.897, 10.263, 9.6], [6.776, 2.509, 1.339], [3.842, 5.669, 1.217], [6.376, 5.884, 5.08], [10.707, 1.68, 2.843], [5.088, 0.783, 8.65], [8.034, 2.583, 9.181], [10.406, 5.965, 9.563], [5.625, 5.9, 8.012], [3.248, 4.683, 6.497]], "O": [[3.74, 4.924, 10.373], [1.939, 0.52, 10.399], [8.749, 9.833, 0.274], [6.466, 0.864, 1.605], [1.609, 3.48, 9.264], [3.066, 2.394, 1.154], [5.289, 0.741, 6.937], [8.214, 9.361, 8.109], [0.796, 9.304, 3.932], [10.608, 8.288, 6.674], [8.706, 1.0, 9.191], [2.106, 8.468, 8.372], [6.318, 2.458, 8.928], [10.373, 6.647, 4.503], [4.809, 7.279, 8.594], [5.352, 6.583, 1.083], [6.358, 5.196, 9.534], [3.57, 0.063, 2.414], [0.69, 8.779, 0.587], [8.847, 3.617, 8.078], [4.296, 5.989, 5.881], [4.025, 2.101, 9.293], [4.633, 4.429, 7.897], [3.781, 10.283, 8.77], [1.191, 0.529, 2.495], [6.678, 8.059, 10.392], [5.876, 4.248, 4.682], [0.017, 10.034, 8.778], [8.027, 5.704, 1.042], [10.708, 6.043, 7.885], [1.837, 0.955, 7.881], [9.349, 7.52, 1.954], [9.576, 0.953, 3.929], [5.266, 3.185, 0.599], [6.834, 6.051, 6.781], [4.234, 8.889, 6.418], [2.773, 0.351, 5.231], [7.95, 3.116, 0.151], [5.469, 10.35, 4.309], [9.961, 2.336, 1.467], [1.933, 7.484, 5.803], [2.438, 5.722, 7.758], [3.438, 8.668, 3.893], [0.894, 3.018, 3.469], [9.773, 10.58, 5.936], [1.335, 6.341, 10.146], [8.621, 1.864, 5.901], [10.051, 4.5, 10.319], [0.465, 2.664, 6.15], [7.067, 3.492, 2.757], [5.6, 7.302, 4.34], [8.065, 6.057, 4.489], [5.629, 9.209, 1.94], [3.977, 4.292, 2.258], [9.837, 5.149, 2.283], [3.561, 8.485, 10.757], [1.981, 5.035, 5.167], [6.17, 10.616, 9.713], [5.218, 2.23, 3.576], [2.574, 6.684, 1.709], [9.791, 4.509, 5.287], [3.162, 2.972, 6.299], [9.401, 7.329, 9.996]]}}, "structure_relaxed_by_dft": {"cubic_cell_side_angstrom": 10.729, "positions_angstrom": {"Al": [[2.332, 5.045, 9.31], [2.379, 0.893, 1.242], [1.213, 7.102, 7.39], [2.029, 1.641, 6.23], [9.445, 3.097, 6.503], [2.301, 10.145, 3.609], [2.172, 1.973, 9.201], [3.81, 8.589, 8.081], [5.024, 3.611, 9.494], [5.125, 8.688, 3.407], [6.937, 6.372, 0.014], [2.085, 7.69, 0.375], [9.298, 3.983, 1.075], [4.467, 10.472, 5.718], [5.247, 0.521, 2.742], [3.617, 7.516, 5.204], [1.7, 10.182, 8.834]], "B": [[6.024, 3.248, 3.653], [4.065, 3.252, 1.452], [9.228, 5.753, 4.721], [9.083, 6.14, 1.942], [9.105, 0.805, 5.234]], "Ge": [[5.273, 8.635, 0.255], [9.805, 8.427, 0.63], [9.628, 9.576, 7.462], [0.673, 3.946, 4.8], [0.395, 8.044, 4.972], [7.718, 9.868, 9.674], [6.787, 2.478, 1.317], [3.976, 5.737, 1.192], [6.269, 5.817, 5.027], [10.519, 1.636, 2.828], [5.002, 0.773, 8.613], [7.973, 2.392, 9.125], [10.388, 5.916, 9.554], [5.669, 5.903, 7.999], [3.252, 4.643, 6.456]], "O": [[3.795, 4.928, 10.297], [1.874, 0.596, 10.316], [8.76, 9.793, 0.389], [6.513, 0.82, 1.527], [1.599, 3.543, 9.149], [3.013, 2.499, 1.216], [5.329, 0.651, 6.915], [8.086, 9.063, 8.128], [0.755, 9.295, 3.908], [10.528, 8.232, 6.656], [8.403, 0.733, 9.101], [2.047, 8.414, 8.309], [6.228, 2.337, 8.907], [10.264, 6.611, 4.524], [4.886, 7.328, 8.565], [5.428, 6.709, 0.968], [6.434, 5.217, 9.487], [3.52, 0.097, 2.339], [0.777, 8.771, 0.659], [8.864, 3.422, 8.084], [4.293, 5.936, 5.78], [3.94, 2.11, 9.228], [4.655, 4.438, 7.865], [3.656, 10.252, 8.625], [1.133, 0.555, 2.45], [6.858, 8.116, 10.324], [5.842, 4.139, 4.676], [10.677, 9.948, 8.76], [8.053, 5.639, 1.114], [10.632, 5.984, 7.863], [1.717, 0.967, 7.795], [9.333, 7.49, 2.056], [9.445, 0.8, 3.894], [5.25, 3.141, 0.604], [6.818, 6.035, 6.706], [4.183, 8.801, 6.343], [2.776, 0.352, 5.17], [7.884, 3.119, 0.075], [5.44, 10.247, 4.229], [9.665, 2.318, 1.527], [1.899, 7.42, 5.725], [2.471, 5.745, 7.691], [3.389, 8.623, 3.806], [0.814, 2.98, 3.399], [9.476, 10.41, 5.931], [1.395, 6.344, 10.098], [8.496, 1.861, 5.806], [10.077, 4.465, 10.349], [0.45, 2.618, 6.046], [7.082, 3.471, 2.736], [5.52, 7.214, 4.202], [7.956, 6.001, 4.4], [5.571, 9.262, 1.85], [4.091, 4.374, 2.266], [9.84, 5.103, 2.385], [3.585, 8.51, 10.563], [1.985, 4.963, 5.116], [5.919, 10.306, 9.788], [5.206, 2.178, 3.429], [2.693, 6.733, 1.7], [9.685, 4.478, 5.275], [3.177, 2.924, 6.32], [9.387, 7.274, 10.048]]}}, "run_times": ["melt and quench on the learned potential PET-MAD-S 1.6 (with VASP's single points, to correct its pressure), 6 runs (97 to 100 atoms): 5,701 to 7,486 s each on 4 vCPUs (AMD EPYC).", "r²SCAN+rVV10 relaxation in VASP, 6 runs (97 to 100 atoms): 433 to 2,317 s each on 16 vCPUs (AMD EPYC).", "r²SCAN response to a field in VASP, 4 runs (97 to 100 atoms): 971 to 3,506 s each on 16 vCPUs (AMD EPYC).", "r²SCAN+rVV10 force constants in VASP, 4 runs (97 to 100 atoms): 698 to 1,439 s each on 16 vCPUs (AMD EPYC).", "r²SCAN+rVV10 elastic constants in VASP, 6 runs (97 to 100 atoms): 1,147 to 2,017 s each on 16 vCPUs (AMD EPYC, Intel Xeon).", "HSE06 levels in VASP, 4 runs (97 to 100 atoms): 146 to 198 s each on 16 vCPUs (AMD EPYC).", "r²SCAN optical spectrum in VASP, 4 runs (97 to 100 atoms): 375 to 757 s each on 16 vCPUs (AMD EPYC, Intel Xeon)."]}